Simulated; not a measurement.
{"formula": "Ca2PdSnO6", "space_group": "P2_1/c", "property": "spin–orbit splittings at the band edges", "method": {"name": "r²SCAN with spin–orbit coupling", "program": "dft", "known_error": "In our tests on 11 semiconductors with no atom heavier than tellurium, r²SCAN's split-off energies were typically 5% under the measured ones (in Carrier and Wei, arXiv:cond-mat/0403409), while its gaps are usually too narrow, and its spin splittings have had only one test against measurement (Sakano et al., arXiv:1205.3005)."}, "notes": ["The bands, and so the gap, were made self-consistent with spin–orbit coupling, with no atom moved.", "The crystal has an inversion, which with time reversal keeps every level twofold, so no band's spins are split.", "Coordinates of k are in the reciprocal axes of the conventional cell.", "The remaining notes are on the crystal's structure and ground state.", "The gap of an oxide of Zn, Cd, In or tetravalent Sn in r²SCAN is often half the real one."], "structure": {"cell": {"a": 5.449, "b": 5.621, "c": 9.441, "beta": 124.65}, "sites": [["Ca", "4e", 0.2328, 0.0581, 0.749], ["Pd", "2a", 0, 0, 0], ["Sn", "2d", 0.5, 0, 0.5], ["O", "4e", 0.1408, 0.2035, 0.4462], ["O", "4e", 0.2443, 0.7001, 0.4455], ["O", "4e", 0.3508, 0.0365, 0.2466]], "relaxed_in": "r²SCAN", "starting_structure": "a calculated one from the Alexandria database"}, "values": {"r²SCAN_gap_without_the_coupling_eV": 1.35, "r²SCAN_gap_with_the_coupling_eV": 1.31, "valence_top_at": "zone-boundary point k = (0.5, 0.5, −0.5)", "conduction_bottom_at": "zone-boundary point k = (0.5, 0.5, −0.5)", "valence_spin_splitting_meV": 0, "valence_spin_splitting_coefficient_α_eV_Å": 0, "conduction_spin_splitting_meV": 0, "conduction_spin_splitting_coefficient_α_eV_Å": 0}, "ground_state": {"method": "r²SCAN", "program": "dft", "energy_above_hull_meV_per_atom": 35, "magnetic_order": "none"}, "notes_on_the_results": {"notes": ["Without the coupling, neither edge is a threefold level that lies clear of the other bands, so no split-off energy is given."]}, "run_times": {"this_property": ["r²SCAN+SOC single point with band energies (20 atoms, 36 k-points, with a search for the band edges over many further k-points): 14 s on 16 vCPUs (AMD EPYC)."]}}